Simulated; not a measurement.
{"formula": "Co2V3W(PO4)6", "space_group": "P1", "property": "orbital make-up of the electronic states", "method": {"name": "r²SCAN+U (U = 2.3 eV on Co, 1 eV on V and 3 eV on W), with Löwdin's projections of the states", "program": "our DFT code", "known_error": "In our tests on eleven compounds of Cr to Ni, VASP's U, which acts on other orbitals than our DFT code's, gave the d states 1 to 9 points more of the valence edge, in one made the lowest empty state another band's, and moved the d states' centre up by up to 0.4 eV and the anion's p down by up to 0.6 in the five where those were compared, while another choice of orbitals often changes a share by 10 to 60% of itself."}, "notes": ["Our DFT code projects the states on free atoms' orbitals, made orthogonal by Löwdin's method, and our own script averages over energy, so counts and shares are approximate.", "A shell's centre is the mean energy of the middle 80% of its filled states, over all its element's atoms, and its marks are the means around their 10% and 90% points. Its count includes its share of the bonds, so a formally empty shell has one too.", "What a shell has below the lowest energy that is counted, as in the 2s bands of N, O and F, is left out, so its count can be short.", "Energies are from the valence-band top, and states are counted down to −12 eV. A shell may have gaps between its marks, so its centre is a mean and needn't be a level. Weight in a distant band can pull a mark far out, and the centre too.", "The U lowers the filled states of the shell that it acts on and raises the empty ones, so these figures depend on its size.", "The shares of the highest filled and the lowest empty state are means over any states that are degenerate with them. Those within 0.3 eV can differ, since a flatter band nearby can outweigh that state.", "The rest of the states lies in shells that aren't named, such as most elements' outer s, or in no orbital, as between the atoms. Most metals' empty p shells aren't projected on, so their neighbours' counts and shares take in part of that weight.", "These states are calculated without spin–orbit coupling, which would split W 5d.", "The remaining notes are on the crystal's structure and ground state.", "The gap in r²SCAN+U may be too narrow, but a U on Mo or W can also open a gap in a crystal that is really a metal.", "The magnetic orders were compared without spin–orbit coupling, which is strong on W, and can change which is lowest.", "r²SCAN+U can choose the wrong magnetic order, or give one to a crystal that really has none.", "With a U, an order of the d orbitals can distort a crystal far more than it really does."], "caution": "The crystal's structure or ground state is in some doubt; see the notes after the results.", "structure": {"cell": {"a": 8.423, "b": 8.502, "c": 8.523, "alpha": 60.55, "beta": 61.02, "gamma": 61}, "sites": [["Co", "1a", 0, 0, 0], ["Co", "1a", 0.4985, 0.5002, 0.4971], ["V", "1a", 0.1411, 0.1407, 0.1368], ["V", "1a", 0.3537, 0.359, 0.3565], ["V", "1a", 0.6406, 0.6386, 0.6378], ["W", "1a", 0.8532, 0.8562, 0.8533], ["P", "1a", 0.0434, 0.4521, 0.7448], ["P", "1a", 0.2515, 0.9564, 0.5345], ["P", "1a", 0.4482, 0.7448, 0.0422], ["P", "1a", 0.5366, 0.2522, 0.9538], ["P", "1a", 0.7443, 0.0448, 0.4484], ["P", "1a", 0.9532, 0.5371, 0.2493], ["O", "1a", 0.0533, 0.2588, 0.9077], ["O", "1a", 0.0858, 0.9337, 0.7355], ["O", "1a", 0.1099, 0.5082, 0.3096], ["O", "1a", 0.1811, 0.996, 0.3826], ["O", "1a", 0.2402, 0.4455, 0.5907], ["O", "1a", 0.2537, 0.9053, 0.0557], ["O", "1a", 0.3061, 0.1148, 0.5076], ["O", "1a", 0.3867, 0.1781, 0.99], ["O", "1a", 0.4078, 0.7592, 0.5563], ["O", "1a", 0.4426, 0.5883, 0.2385], ["O", "1a", 0.4997, 0.6782, 0.8862], ["O", "1a", 0.5057, 0.3054, 0.1122], ["O", "1a", 0.556, 0.4094, 0.7559], ["O", "1a", 0.5872, 0.2396, 0.4417], ["O", "1a", 0.6089, 0.8188, 0.9993], ["O", "1a", 0.6787, 0.8866, 0.4966], ["O", "1a", 0.7401, 0.0879, 0.9309], ["O", "1a", 0.7541, 0.5588, 0.4031], ["O", "1a", 0.8165, 0.0006, 0.6092], ["O", "1a", 0.8878, 0.4991, 0.6745], ["O", "1a", 0.907, 0.0582, 0.2566], ["O", "1a", 0.9348, 0.74, 0.0834], ["O", "1a", 0.9954, 0.3876, 0.177], ["O", "1a", 0.9965, 0.6125, 0.8167]], "relaxed_in": "r²SCAN+U (U = 2.3 eV on Co, 1 eV on V and 3 eV on W)", "starting_structure": "a calculated one from the Materials Project"}, "values": {"filled_shells": {"Co 3d": {"electrons_per_atom": 7.1, "centre_eV": -4.37, "lower_mark_eV": -6.9, "upper_mark_eV": -2.3}, "V 3d": {"electrons_per_atom": 3.0, "centre_eV": -2.43, "lower_mark_eV": -7.4, "upper_mark_eV": -0.1}, "W 5d": {"electrons_per_atom": 3.3, "centre_eV": -6.03, "lower_mark_eV": -10.4, "upper_mark_eV": -1.0}, "P 3p": {"electrons_per_atom": 1.0, "centre_eV": -7.02, "lower_mark_eV": -8.8, "upper_mark_eV": -4.0}, "O 2p": {"electrons_per_atom": 5.0, "centre_eV": -4.87, "lower_mark_eV": -8.6, "upper_mark_eV": -2.4}}, "shares_within_0.3_eV_of_the_valence_band_top_percent": {"V 3d": 74, "O 2p": 21, "P 3p": 1, "W 5d": 1, "the rest": 3}, "shares_within_0.3_eV_of_the_conduction_band_bottom_percent": {"W 5d": 39, "V 3d": 22, "O 2p": 17, "Co 3d": 16, "P 3p": 2, "the rest": 4}, "shares_of_the_highest_filled_state_percent": {"V 3d": 70, "O 2p": 27, "P 3p": 1, "the rest": 2}, "shares_of_the_lowest_empty_state_percent": {"W 5d": 66, "O 2p": 24, "P 3p": 2, "V 3d": 2, "the rest": 5}, "other_spins_edge_below_the_valence_band_top_eV": 0.06, "other_spins_edge_above_the_conduction_band_bottom_eV": 0.21, "top_and_bottom_have_opposite_spins": true}, "ground_state": {"method": "r²SCAN+U", "program": "our DFT code", "energy_above_hull_meV_per_atom": 28, "magnetic_order": "ferrimagnetic", "kind_of_order_is_decided_in_this_method": false}, "notes_on_the_results": {"notes": ["The remaining notes are on the crystal's structure and ground state.", "The crystal's relaxation began in space group R3 with 36 atoms in the primitive cell, and didn't keep that symmetry.", "The magnetic order is undecided, since the lowest states are too close to rank with confidence.", "The electrons with a U may settle in several states, and this is the lowest that a search found in this cell.", "The ground state's band edges weren't searched for again with spin–orbit coupling, so its gap with that may be too wide."]}, "run_times": {"this_property": ["Our DFT code, r²SCAN+U single point with density of states (36 atoms, 4×4×4 k-mesh, 8×8×8 k-mesh for the density of states, spin-polarised): 12 min on 16 vCPUs (AMD EPYC)."]}}